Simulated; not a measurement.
{"formula": "BaCaPt2As2", "space_group": "P-3m1", "property": "plasma frequency and Fermi velocity", "method": {"name": "r²SCAN", "program": "The DFT code and BoltzTraP2 26.3.1", "known_error": "In our tests on 28 metals, its plasma frequencies missed the measured ones by 13% in the median and were mostly too high, most of all in the magnets Fe and FeSn, at 1.7 and 2.6 times the measured."}, "notes": ["BoltzTraP2 interpolated the bands from 449 irreducible k-points. The sums over the Fermi surface are at 300 K, without spin–orbit coupling. The plasma frequency is Drude's, unscreened. All electrons are taken to have one mean free path λ, which isn't calculated. Correlations that make electrons heavier are left out."], "values": {"plasma_frequency_eV": 4.79, "rms_fermi_velocity_1e5_m_per_s": 5.74, "resistivity_times_mean_free_path_1e-16_ohm_m2": 14.9, "lowest_plasma_frequency_eV": 1.81, "highest_plasma_frequency_eV": 5.72, "resistivity_times_mean_free_path_along_best_axis_1e-16_ohm_m2": 11.2, "resistivity_times_mean_free_path_along_worst_axis_1e-16_ohm_m2": 42.0}, "structure": {"cell": {"a": 4.265, "c": 9.01}, "sites": [["Ba", "1a", 0, 0, 0], ["Ca", "1b", 0, 0, 0.5], ["Pt", "2d", "1/3", "2/3", 0.2754], ["As", "2d", "1/3", "2/3", 0.7331]], "relaxed_in": "r²SCAN", "starting_structure": "a calculated one from the Alexandria database"}, "ground_state": {"method": "r²SCAN", "program": "dft", "energy_above_hull_meV_per_atom": 27, "magnetic_order": "none"}, "notes_on_the_results": {"notes": ["The plasma frequency is 5.72 eV in the ab plane and 1.81 along c, with a root mean square of 4.79. On their own k-mesh, these sums have 0.63 states per eV and atom at the Fermi level.", "The resistivity times λ is 11.2 × 10⁻¹⁶ Ω m² in the ab plane and 42.0 along c, with a harmonic mean of 14.9."]}, "run_times": {"this_property": ["r²SCAN single point with band energies, 2 runs (6 atoms, 405 k-points): 21 s (bands at 68 k-points) and 30 s (bands at 198 k-points) on 4 vCPUs (Intel Xeon).", "r²SCAN single point with band energies, 3 runs (6 atoms, 405 k-points): from 6 s (bands at 449 k-points) to 13 s (bands at 320 k-points) on 16 vCPUs, summing to 29 s.", "BoltzTraP2, band interpolation and Boltzmann transport, 3 runs (6 atoms, 4 bands): from 5 s (198 irreducible k-points) to 9 s (449 irreducible k-points) on 4 vCPUs (AMD EPYC), summing to 20 s.", "Together these used 12 vCPU-minutes."]}}